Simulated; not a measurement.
{"fragment": "N", "formula": "N", "face": "Ir(100)", "about": "Part of a network of reactions for the thermal atomic layer deposition of Ir on itself. The slab was cut from the crystal at rev-vdW-DF2's lattice (a = 3.859 Å), and is 7.7 Å thick, with its lowest 60% of atoms held. In rev-vdW-DF2 its surface energy is 22% above that of the lowest face that was tried, (111). In rev-vdW-DF2's tests of this slab with Cl, CO and an adatom, a finer k-mesh than the energies' moved an energy of adsorption by up to 0.009 eV (0.5%), a wider cell (where the site was the same) by 0.02 eV (0.9%), and more held layers by 0.06 eV (3.3%), where the percentages are of those energies' mean size. This face is as it was cut. A real clean Ir(100) takes on a denser, nearly hexagonal top layer, which many adsorbates undo, and which wasn't calculated.", "method": "Plane-wave PAW DFT. rev-vdW-DF2 made the structures and vibrations, from starts that learned potentials proposed, and r²SCAN+rVV10, optB88-vdW and RPBE are single points on those structures. optB88-vdW is close kin to rev-vdW-DF2, so their agreement shows little, and RPBE has no dispersion, so it binds large fragments too weakly. A star marks what is adsorbed. Each fragment is alone in its cell on a clean face, where a film that grows is crowded and rough. Energies are electronic, with no zero-point energy unless they say so. The slab is Ir80, with its lowest 48 atoms held, in a cell of 1.19 nm² by 22.5 Å, with a dipole correction. Its k-mesh is 2×2 shifted for structures and 3×3 shifted for energies, which are extrapolated from a Gaussian smearing of 0.2 eV. Each energy had a search for lower electronic states. rev-vdW-DF2's also tested for a magnet, and the other methods have spin only where it found one. Free molecules and solids were relaxed in rev-vdW-DF2 too, in cells and meshes of their own, and each method has one cutoff for them and the slab. Atoms count as bonded within 1.22 times the sum of their covalent radii plus 0.1 Å, and hollows of different stacking aren't told apart. Wavenumbers are with the slab held still, so by the reduced mass the stretch of a bond to one of its atoms is too low, by up to about half where that atom is much the lighter.", "search": "The learned potential PET-MAD relaxed 32 starts, which were made by docking it at random sites. Another learned potential relaxed 48 more starts. DFT relaxed 2 of the proposed structures.", "known_errors": ["Against 9 binding energies of H, O and small molecules on Ru, Rh and Ir, derived from measurements, the mean absolute error was 0.33 eV (29% of the mean size) in rev-vdW-DF2, 0.49 (43%) in r²SCAN+rVV10, 0.33 (29%) in optB88-vdW and 0.29 (25%) in RPBE. In rev-vdW-DF2, all of them were too strong. RPBE's error is mostly that of NH₃ and two alkanes, which it binds too weakly or not at all. In rev-vdW-DF2, 7 differences between them of over 0.2 eV (0.61 on average) were 25% off, and 100% had the right sign. So rev-vdW-DF2 missed our pass mark (0.2 eV and 25%, with differences under 50% off and 85% right in sign). Trends between faces are barely tested. No measured case had a halogen, a precursor or a large ligand, or was on Mo or a compound.", "A random 75 early fragments were searched again, about three times as hard and from another seed. In rev-vdW-DF2 that found a state over 0.1 eV lower (3% of a mean formation energy) in 6 of them, by at most 0.8 eV. The larger ones among them had had about 50 to 65 starts on PET-MAD, where later ones have 112."], "formation_energy_eV": {"reaction": "NH3(g) → N* + 1.5 H2(g)", "rev-vdW-DF2": 0.64, "r²SCAN+rVV10": 0.72, "optB88-vdW": 0.65, "RPBE": 1.03, "range": "0.39 eV, 51% of their mean size (0.08 eV without RPBE)", "signs": "agree"}, "in_rev-vdW-DF2": {"bonded": "N to 4 Ir", "bonds_to_the_slab_Å": {"N1–Ir(s)": [2.1, 2.1, 2.1, 2.1]}, "bader_charge_e": -0.81, "work_function_eV": {"clean": 5.81, "with_it": 5.82}, "d_band_centre_of_the_bonded_atoms_when_clean_eV": -2.02, "largest_move_of_a_slab_atom_Å": 0.08, "wavenumbers_cm-1": "245 248 412", "poses_and_their_eV_above_it_on_the_structures_mesh": [["N to 4 Ir", 0.0], ["N to 2 Ir", 0.07]], "structure_Å": "N1 0.00 0.00 0.93; Ir(s) 1.35 -1.35 0.06; Ir(s) 1.35 1.35 0.06; Ir(s) -1.35 -1.35 0.06; Ir(s) -1.35 1.35 0.06"}, "run_times": ["a search for a fragment's poses with the learned potential PET-MAD (81 atoms): 67 s on 16 vCPUs (AMD EPYC).", "relaxations with a learned potential, and not DFT (81 atoms): 4 s on one shared H100.", "rev-vdW-DF2 relaxation of a slab, 3 runs (80 to 81 atoms): 58 to 243 s each on 16 vCPUs (AMD EPYC, Intel Xeon).", "rev-vdW-DF2 single point on a slab, with a search for lower electronic states, 4 runs (80 to 81 atoms): 42 to 2,301 s each on 16 vCPUs (AMD EPYC, Intel Xeon).", "r²SCAN+rVV10 single point on a slab, with a search for lower electronic states, 2 runs (80 to 81 atoms): 178 to 184 s each on 16 vCPUs (AMD EPYC).", "optB88-vdW single point on a slab, with a search for lower electronic states, 2 runs (80 to 81 atoms): 47 to 99 s each on 16 vCPUs (AMD EPYC, Intel Xeon).", "RPBE single point on a slab, with a search for lower electronic states, 2 runs (80 to 81 atoms): 84 to 90 s each on 16 vCPUs (Intel Xeon).", "rev-vdW-DF2 force constants of an adsorbate by finite differences in the DFT code (81 atoms): 176 s on 16 vCPUs (AMD EPYC)."]}